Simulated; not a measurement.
{"formula": "CaPbBr4", "space_group": "C2/m", "property": "Bader charges", "method": {"name": "r²SCAN+rVV10, with Bader's analysis of the density", "program": "our DFT code", "known_error": "In our tests on over 100 crystals, our DFT code's and VASP's mean charges of an element differed by 0.01 e in the median, and by about 0.3 e at most, in perchlorates, where our DFT code's match a calculation with all the electrons."}, "notes": ["Sites are numbered by element in the order of the structure's list, and are given only where an element's atoms differ by 0.05 e or more.", "A Bader charge is not an oxidation state: in a salt it's usually smaller, and in an alloy it also counts how the atoms share the space.", "Our own script averages the atoms' charges, and gives any maximum of the density on a bond between two like atoms of a non-metal or metalloid to those atoms.", "The values leave out spin–orbit coupling.", "The remaining notes are on the crystal's structure and ground state.", "Without spin–orbit coupling, the gap in r²SCAN+rVV10 of a halide of Tl or Pb is typically about 10% too narrow.", "With spin–orbit coupling a gap in r²SCAN+rVV10 is usually too narrow, so it needn't be nearer the real one than the gap without."], "structure": {"cell": {"a": 14.531, "b": 4.293, "c": 7.539, "beta": 120.66}, "sites": [["Ca", "2a", 0, 0, 0], ["Pb", "2d", 0, 0.5, 0.5], ["Br", "4i", 0.1301, 0, 0.8106], ["Br", "4i", 0.3736, 0, 0.7198]], "relaxed_in": "r²SCAN+rVV10", "starting_structure": "a calculated one, made by putting other elements into a structure from the Materials Project or the Crystallography Open Database and relaxing it with the learned potential PET-OMat"}, "values": {"mean_charges_e": {"Ca": 1.56, "Pb": 1.19, "Br": -0.69}, "charges_of_unlike_sites_e": {"Br1": -0.65, "Br2": -0.72}, "mean_basin_volumes_Å3": {"Ca": 13.8, "Pb": 25.3, "Br": 40.3}}, "ground_state": {"method": "r²SCAN+rVV10", "program": "our DFT code", "energy_above_hull_meV_per_atom": 21, "magnetic_order": "none"}, "run_times": {"this_property": ["Our DFT code, r²SCAN+rVV10 single point with Bader charges (6 atoms, 200 k-points): 19 s on 4 vCPUs (Intel Xeon)."]}}